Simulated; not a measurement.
{"material": "amorphous B₀.₇In₀.₃O₁.₅ on GaN", "family": "amorphous insulators on GaN and silicon carbide", "design": {"channel": "GaN", "host": "B", "guest": "In", "share": 0.3, "nitrogen": 0}, "what": "one periodic stack of amorphous B₀.₇In₀.₃O₁.₅ and GaN(0001), with two interfaces", "formula": "Ga120In16B38H18N120O90", "method": "Quenched from the melt with the learned potential PET-MAD, and partly relaxed in r²SCAN with the channel's inner planes held. The barriers use this stack's line-up, HSE06 edges for the channel, and dielectric-dependent PBE0 edges for the vibrating glass. The channel is two mirrored halves, whose backs are capped with hydrogen and face each other across a gap.", "check_against_measurements": {"summary": "Barriers for holes were compared with 18 photoemission values from three groups, mostly of simple oxides on GaN. A change of insulator within one group's values was 0.63 eV off, against 1.03 eV for predicting no change, but among the metal oxides alone it was hardly better than predicting no change. Barriers for electrons failed the same check (1.6 eV off, no better than no change), and oxynitrides, the interface's own dipole and the other properties are unchecked.", "properties": {"barrier for holes": {"bar": "missed, with an error in a change of 0.63 eV, where 0.5 was allowed and predicting no change gives 1.03", "least_change_taken_as_resolved": "0.65 eV"}}, "failed": {"barrier for electrons": "an error in a change of 1.63 eV, against a bar of 0.50 and 1.60 for predicting no change"}}, "known_limit": "Against 12 measured cases on GaN and SiC, ten of this method's conduction edges were within about 0.8 eV, as often high as low. MgO's was about 3 eV too low, and that of an oxide of Al and Ti 1.5 eV too high. So a change in the barrier for electrons between insulators was no better than predicting none.", "caveats": ["By our own rule, a cell is partly crystallised if its cations' strongest Bragg peak is over half a perfect crystal's. Glassy ones have 0.15 to 0.4 of it, and some lie between.", "The hybrid's gaps of these glasses can miss those of real films by about 2 eV either way. Silica's is 9.9 eV against a measured 8.9 (Afanas'ev and Stesmans, 2000), and MgO's barriers on GaN are 2.3 eV for holes and 0.1 for electrons, against a measured 1.2 and 2.8 (Supardan and colleagues, 2019)."], "quench_ps": 13.8, "partly_crystallised": false, "strongest_bragg_peak_of_the_cations": 0.141, "barriers_ev": {"electrons": 1.361, "holes": 1.829}, "r2scan_gap_at_one_k_point_ev": 1.897, "largest_force_left_ev_angstrom": 0.11, "structure_from_learned_potential": {"lattice_angstrom": [[9.567, 5.524, 0.0], [-9.567, 5.524, 0.0], [0.0, 0.0, 48.729]], "sites_fractional": [["Ga", 0.0011, 0.5031, 0.5753], ["Ga", 0.16, 0.8368, 0.5759], ["Ga", 0.002, 0.0048, 0.5743], ["Ga", 0.1708, 0.3421, 0.5754], ["Ga", 0.3361, 0.6665, 0.5751], ["Ga", 0.3345, 0.1717, 0.5763], ["Ga", 0.5006, 0.495, 0.576], ["Ga", 0.6673, 0.8318, 0.5763], ["Ga", 0.49, 0.9947, 0.5756], ["Ga", 0.6636, 0.3285, 0.5751], ["Ga", 0.8424, 0.6695, 0.5734], ["Ga", 0.832, 0.1722, 0.5763], ["N", 0.1693, 0.6712, 0.5635], ["N", 0.3316, 0.0042, 0.5619], ["N", 0.1666, 0.1731, 0.5629], ["N", 0.3382, 0.5029, 0.5617], ["N", 0.5016, 0.8334, 0.563], ["N", 0.5028, 0.3328, 0.5615], ["N", 0.6701, 0.6659, 0.5638], ["N", 0.8318, 0.0034, 0.5642], ["N", 0.6609, 0.1591, 0.5629], ["N", 0.8309, 0.4948, 0.5618], ["N", 0.0012, 0.8425, 0.5603], ["N", 0.9999, 0.3355, 0.5626], ["Ga", 0.1671, 0.6677, 0.5229], ["Ga", 0.3334, 0.0012, 0.5226], ["Ga", 0.1673, 0.1678, 0.5227], ["Ga", 0.3341, 0.5002, 0.5223], ["Ga", 0.5002, 0.8336, 0.5227], ["Ga", 0.5003, 0.333, 0.5223], ["Ga", 0.6667, 0.6661, 0.523], ["Ga", 0.833, 0.0006, 0.5231], ["Ga", 0.6656, 0.1654, 0.5227], ["Ga", 0.8327, 0.4986, 0.5222], ["Ga", 0.001, 0.8349, 0.5215], ["Ga", 0.0, 0.3335, 0.5226], ["N", 0.0, 0.5, 0.5094], ["N", 0.1667, 0.8333, 0.5094], ["N", 0.0, 0.0, 0.5094], ["N", 0.1667, 0.3333, 0.5094], ["N", 0.3333, 0.6667, 0.5094], ["N", 0.3333, 0.1667, 0.5094], ["N", 0.5, 0.5, 0.5094], ["N", 0.6667, 0.8333, 0.5094], ["N", 0.5, 0.0, 0.5094], ["N", 0.6667, 0.3333, 0.5094], ["N", 0.8333, 0.6667, 0.5094], ["N", 0.8333, 0.1667, 0.5094], ["Ga", 0.0, 0.5, 0.4692], ["Ga", 0.1667, 0.8333, 0.4692], ["Ga", 0.0, 0.0, 0.4692], ["Ga", 0.1667, 0.3333, 0.4692], ["Ga", 0.3333, 0.6667, 0.4692], ["Ga", 0.3333, 0.1667, 0.4692], ["Ga", 0.5, 0.5, 0.4692], ["Ga", 0.6667, 0.8333, 0.4692], ["Ga", 0.5, 0.0, 0.4692], ["Ga", 0.6667, 0.3333, 0.4692], ["Ga", 0.8333, 0.6667, 0.4692], ["Ga", 0.8333, 0.1667, 0.4692], ["N", 0.1667, 0.6667, 0.4561], ["N", 0.3333, 1.0, 0.4561], ["N", 0.1667, 0.1667, 0.4561], ["N", 0.3333, 0.5, 0.4561], ["N", 0.5, 0.8333, 0.4561], ["N", 0.5, 0.3333, 0.4561], ["N", 0.6667, 0.6667, 0.4561], ["N", 0.8333, 1.0, 0.4561], ["N", 0.6667, 0.1667, 0.4561], ["N", 0.8333, 0.5, 0.4561], ["N", 0.0, 0.8333, 0.4561], ["N", 1.0, 0.3333, 0.4561], ["Ga", 0.1667, 0.6667, 0.4159], ["Ga", 0.3333, 1.0, 0.4159], ["Ga", 0.1667, 0.1667, 0.4159], ["Ga", 0.3333, 0.5, 0.4159], ["Ga", 0.5, 0.8333, 0.4159], ["Ga", 0.5, 0.3333, 0.4159], ["Ga", 0.6667, 0.6667, 0.4159], ["Ga", 0.8333, 1.0, 0.4159], ["Ga", 0.6667, 0.1667, 0.4159], ["Ga", 0.8333, 0.5, 0.4159], ["Ga", 0.0, 0.8333, 0.4159], ["Ga", 1.0, 0.3333, 0.4159], ["N", 0.0, 0.5, 0.4028], ["N", 0.1667, 0.8333, 0.4028], ["N", 0.0, 0.0, 0.4028], ["N", 0.1667, 0.3333, 0.4028], ["N", 0.3333, 0.6667, 0.4028], ["N", 0.3333, 0.1667, 0.4028], ["N", 0.5, 0.5, 0.4028], ["N", 0.6667, 0.8333, 0.4028], ["N", 0.5, 0.0, 0.4028], ["N", 0.6667, 0.3333, 0.4028], ["N", 0.8333, 0.6667, 0.4028], ["N", 0.8333, 0.1667, 0.4028], ["Ga", 0.0, 0.5, 0.3626], ["Ga", 0.1667, 0.8333, 0.3626], ["Ga", 0.0, 0.0, 0.3626], ["Ga", 0.1667, 0.3333, 0.3626], ["Ga", 0.3333, 0.6667, 0.3626], ["Ga", 0.3333, 0.1667, 0.3626], ["Ga", 0.5, 0.5, 0.3626], ["Ga", 0.6667, 0.8333, 0.3626], ["Ga", 0.5, 0.0, 0.3626], ["Ga", 0.6667, 0.3333, 0.3626], ["Ga", 0.8333, 0.6667, 0.3626], ["Ga", 0.8333, 0.1667, 0.3626], ["N", 0.1667, 0.6667, 0.3495], ["N", 0.3333, 1.0, 0.3495], ["N", 0.1667, 0.1667, 0.3495], ["N", 0.3333, 0.5, 0.3495], ["N", 0.5, 0.8333, 0.3495], ["N", 0.5, 0.3333, 0.3495], ["N", 0.6667, 0.6667, 0.3495], ["N", 0.8333, 1.0, 0.3495], ["N", 0.6667, 0.1667, 0.3495], ["N", 0.8333, 0.5, 0.3495], ["N", 0.0, 0.8333, 0.3495], ["N", 1.0, 0.3333, 0.3495], ["H", 0.3333, 1.0, 0.3285], ["H", 0.1667, 0.1667, 0.3285], ["H", 0.3333, 0.5, 0.3285], ["H", 0.5, 0.8333, 0.3285], ["H", 0.6667, 0.6667, 0.3285], ["H", 0.6667, 0.1667, 0.3285], ["H", 0.8333, 0.5, 0.3285], ["H", 0.0, 0.8333, 0.3285], ["H", 1.0, 0.3333, 0.3285], ["Ga", 0.9987, 0.4942, 0.9995], ["Ga", 0.1619, 0.8267, 0.9997], ["Ga", 0.003, 0.0026, 0.0026], ["Ga", 0.1684, 0.336, 0.0008], ["Ga", 0.3319, 0.665, 0.9987], ["Ga", 0.3284, 0.1659, 0.9974], ["Ga", 0.4925, 0.4947, 0.9996], ["Ga", 0.6666, 0.8298, 0.9998], ["Ga", 0.5002, 0.9987, 0.0056], ["Ga", 0.6648, 0.3326, 0.9962], ["Ga", 0.8311, 0.6692, 0.0013], ["Ga", 0.8394, 0.1692, 0.0005], ["N", 0.1646, 0.6637, 0.0126], ["N", 0.3305, 0.9971, 0.0117], ["N", 0.1675, 0.1679, 0.0139], ["N", 0.3332, 0.5038, 0.0144], ["N", 0.5016, 0.8326, 0.0132], ["N", 0.4975, 0.3279, 0.0116], ["N", 0.6616, 0.6609, 0.0132], ["N", 0.8329, 0.9983, 0.0131], ["N", 0.6675, 0.1679, 0.0122], ["N", 0.8302, 0.4996, 0.0114], ["N", 0.9989, 0.833, 0.0149], ["N", 0.0025, 0.3328, 0.015], ["Ga", 0.1664, 0.6656, 0.0526], ["Ga", 0.3312, 0.9999, 0.0531], ["Ga", 0.1674, 0.1677, 0.0534], ["Ga", 0.3334, 0.5007, 0.0534], ["Ga", 0.4999, 0.8314, 0.0536], ["Ga", 0.4999, 0.3325, 0.052], ["Ga", 0.6656, 0.6653, 0.0531], ["Ga", 0.8333, 1.0, 0.0532], ["Ga", 0.6686, 0.169, 0.0532], ["Ga", 0.8329, 0.4996, 0.0523], ["Ga", 0.9998, 0.833, 0.0541], ["Ga", 0.0013, 0.3338, 0.0538], ["N", 0.0, 0.5, 0.0664], ["N", 0.1667, 0.8333, 0.0664], ["N", 0.0, 0.0, 0.0664], ["N", 0.1667, 0.3333, 0.0664], ["N", 0.3333, 0.6667, 0.0664], ["N", 0.3333, 0.1667, 0.0664], ["N", 0.5, 0.5, 0.0664], ["N", 0.6667, 0.8333, 0.0664], ["N", 0.5, 0.0, 0.0664], ["N", 0.6667, 0.3333, 0.0664], ["N", 0.8333, 0.6667, 0.0664], ["N", 0.8333, 0.1667, 0.0664], ["Ga", 0.0, 0.5, 0.1066], ["Ga", 0.1667, 0.8333, 0.1066], ["Ga", 0.0, 0.0, 0.1066], ["Ga", 0.1667, 0.3333, 0.1066], ["Ga", 0.3333, 0.6667, 0.1066], ["Ga", 0.3333, 0.1667, 0.1066], ["Ga", 0.5, 0.5, 0.1066], ["Ga", 0.6667, 0.8333, 0.1066], ["Ga", 0.5, 0.0, 0.1066], ["Ga", 0.6667, 0.3333, 0.1066], ["Ga", 0.8333, 0.6667, 0.1066], ["Ga", 0.8333, 0.1667, 0.1066], ["N", 0.1667, 0.6667, 0.1197], ["N", 0.3333, 1.0, 0.1197], ["N", 0.1667, 0.1667, 0.1197], ["N", 0.3333, 0.5, 0.1197], ["N", 0.5, 0.8333, 0.1197], ["N", 0.5, 0.3333, 0.1197], ["N", 0.6667, 0.6667, 0.1197], ["N", 0.8333, 1.0, 0.1197], ["N", 0.6667, 0.1667, 0.1197], ["N", 0.8333, 0.5, 0.1197], ["N", 0.0, 0.8333, 0.1197], ["N", 1.0, 0.3333, 0.1197], ["Ga", 0.1667, 0.6667, 0.1599], ["Ga", 0.3333, 1.0, 0.1599], ["Ga", 0.1667, 0.1667, 0.1599], ["Ga", 0.3333, 0.5, 0.1599], ["Ga", 0.5, 0.8333, 0.1599], ["Ga", 0.5, 0.3333, 0.1599], ["Ga", 0.6667, 0.6667, 0.1599], ["Ga", 0.8333, 1.0, 0.1599], ["Ga", 0.6667, 0.1667, 0.1599], ["Ga", 0.8333, 0.5, 0.1599], ["Ga", 0.0, 0.8333, 0.1599], ["Ga", 1.0, 0.3333, 0.1599], ["N", 0.0, 0.5, 0.173], ["N", 0.1667, 0.8333, 0.173], ["N", 0.0, 0.0, 0.173], ["N", 0.1667, 0.3333, 0.173], ["N", 0.3333, 0.6667, 0.173], ["N", 0.3333, 0.1667, 0.173], ["N", 0.5, 0.5, 0.173], ["N", 0.6667, 0.8333, 0.173], ["N", 0.5, 0.0, 0.173], ["N", 0.6667, 0.3333, 0.173], ["N", 0.8333, 0.6667, 0.173], ["N", 0.8333, 0.1667, 0.173], ["Ga", 0.0, 0.5, 0.2132], ["Ga", 0.1667, 0.8333, 0.2132], ["Ga", 0.0, 0.0, 0.2132], ["Ga", 0.1667, 0.3333, 0.2132], ["Ga", 0.3333, 0.6667, 0.2132], ["Ga", 0.3333, 0.1667, 0.2132], ["Ga", 0.5, 0.5, 0.2132], ["Ga", 0.6667, 0.8333, 0.2132], ["Ga", 0.5, 0.0, 0.2132], ["Ga", 0.6667, 0.3333, 0.2132], ["Ga", 0.8333, 0.6667, 0.2132], ["Ga", 0.8333, 0.1667, 0.2132], ["N", 0.1667, 0.6667, 0.2263], ["N", 0.3333, 1.0, 0.2263], ["N", 0.1667, 0.1667, 0.2263], ["N", 0.3333, 0.5, 0.2263], ["N", 0.5, 0.8333, 0.2263], ["N", 0.5, 0.3333, 0.2263], ["N", 0.6667, 0.6667, 0.2263], ["N", 0.8333, 1.0, 0.2263], ["N", 0.6667, 0.1667, 0.2263], ["N", 0.8333, 0.5, 0.2263], ["N", 0.0, 0.8333, 0.2263], ["N", 1.0, 0.3333, 0.2263], ["H", 0.3333, 1.0, 0.2473], ["H", 0.1667, 0.1667, 0.2473], ["H", 0.3333, 0.5, 0.2473], ["H", 0.5, 0.8333, 0.2473], ["H", 0.6667, 0.6667, 0.2473], ["H", 0.6667, 0.1667, 0.2473], ["H", 0.8333, 0.5, 0.2473], ["H", 0.0, 0.8333, 0.2473], ["H", 1.0, 0.3333, 0.2473], ["O", 0.9451, 0.3185, 0.924], ["O", 0.7718, 0.8409, 0.7688], ["In", 0.4845, 0.4876, 0.6792], ["O", 0.6488, 0.8509, 0.705], ["O", 0.1538, 0.7459, 0.6907], ["O", 0.4822, 0.4643, 0.6127], ["B", 0.6971, 0.9668, 0.6876], ["B", 0.8564, 0.6296, 0.7313], ["B", 0.8491, 0.9598, 0.7833], ["O", 0.9806, 0.4491, 0.9638], ["O", 0.4372, 0.2621, 0.8739], ["O", 0.8638, 0.6392, 0.7597], ["O", 0.9991, 0.5099, 0.6147], ["B", 0.4676, 0.9157, 0.7736], ["In", 0.895, 0.8612, 0.8392], ["O", 0.3471, 0.7109, 0.9629], ["O", 0.8316, 0.0728, 0.6963], ["B", 0.2673, 0.8192, 0.805], ["O", 0.5258, 0.2453, 0.9175], ["B", 0.1174, 0.6082, 0.7547], ["O", 0.4957, 0.898, 0.7477], ["O", 0.5346, 0.4965, 0.8918], ["B", 0.2693, 0.7962, 0.6754], ["O", 0.8987, 0.5959, 0.6471], ["O", 0.6872, 0.0312, 0.8643], ["B", 0.2484, 0.5237, 0.6262], ["O", 0.8502, 0.6619, 0.839], ["O", 0.6572, 0.4153, 0.8385], ["In", 0.4763, 0.643, 0.891], ["O", 0.1477, 0.0517, 0.7796], ["In", 0.8461, 0.3577, 0.7465], ["O", 0.2389, 0.2528, 0.7199], ["O", 0.6416, 0.8087, 0.6142], ["O", 0.8558, 0.7477, 0.9633], ["In", 0.0711, 0.5079, 0.8163], ["O", 0.021, 0.8176, 0.7897], ["B", 0.7823, 0.6117, 0.6489], ["O", 0.2074, 0.5948, 0.7376], ["B", 0.7561, 0.2731, 0.6257], ["O", 0.6825, 0.8257, 0.9629], ["In", 0.0086, 0.3595, 0.6452], ["O", 0.3763, 0.2644, 0.7736], ["B", 0.0022, 0.839, 0.9616], ["O", 0.6947, 0.5393, 0.6693], ["B", 0.9549, 0.6021, 0.6217], ["O", 0.7678, 0.3765, 0.9148], ["In", 0.4878, 0.8215, 0.6431], ["O", 0.3373, 0.2098, 0.6123], ["O", 0.6259, 0.2829, 0.7996], ["In", 0.4745, 0.3467, 0.8138], ["B", 0.151, 0.9429, 0.791], ["O", 0.7899, 0.2561, 0.7074], ["O", 0.4396, 0.9453, 0.6135], ["O", 0.2906, 0.1368, 0.9609], ["O", 0.6706, 0.3073, 0.6127], ["O", 0.5383, 0.3478, 0.7029], ["B", 0.8737, 0.3551, 0.9068], ["O", 0.6526, 0.3146, 0.9593], ["In", 0.9586, 0.0161, 0.8983], ["B", 0.9961, 0.7264, 0.7693], ["B", 0.6468, 0.1267, 0.8604], ["O", 0.4984, 0.5459, 0.8085], ["B", 0.664, 0.8972, 0.8646], ["O", 0.2592, 0.2328, 0.8142], ["O", 0.7811, 0.8858, 0.8708], ["O", 0.2616, 0.5224, 0.8035], ["B", 0.9341, 0.3216, 0.9522], ["O", 0.7584, 0.6915, 0.6306], ["In", 0.073, 0.8677, 0.697], ["B", 0.0212, 0.2091, 0.7622], ["B", 0.3272, 0.4496, 0.9534], ["O", 0.6269, 0.2338, 0.7532], ["B", 0.6494, 0.7175, 0.633], ["B", 0.1709, 0.1125, 0.7176], ["In", 0.1545, 0.221, 0.8505], ["O", 0.2649, 0.9451, 0.8016], ["O", 0.8348, 0.2172, 0.614], ["O", 0.2024, 0.3513, 0.9642], ["B", 0.4359, 0.3873, 0.8777], ["O", 0.2985, 0.8837, 0.6527], ["O", 0.8524, 0.4537, 0.8213], ["B", 0.3965, 0.3362, 0.6257], ["O", 0.8717, 0.1926, 0.9643], ["B", 0.709, 0.323, 0.8254], ["B", 0.8793, 0.2142, 0.6975], ["B", 0.3802, 0.5386, 0.807], ["In", 0.4272, 0.7384, 0.7207], ["O", 0.7067, 0.2126, 0.8382], ["B", 0.367, 0.6714, 0.9375], ["O", 0.8727, 0.7407, 0.7158], ["O", 0.8433, 0.5107, 0.72], ["O", 0.0643, 0.0105, 0.8609], ["O", 0.3929, 0.5407, 0.7107], ["In", 0.7222, 0.3788, 0.6859], ["O", 0.5403, 0.783, 0.8592], ["O", 0.5423, 0.0465, 0.7865], ["O", 0.1423, 0.0979, 0.9213], ["O", 0.1092, 0.7298, 0.7552], ["O", 0.0389, 0.9819, 0.9637], ["O", 0.0116, 0.3084, 0.6876], ["In", 0.8264, 0.9089, 0.7297], ["O", 0.5598, 0.1387, 0.8784], ["O", 0.0356, 0.9169, 0.6576], ["B", 0.5963, 0.1809, 0.7797], ["O", 0.9099, 0.368, 0.8791], ["O", 0.3397, 0.6494, 0.6137], ["In", 0.4293, 0.2349, 0.7352], ["O", 0.3677, 0.8099, 0.7896], ["O", 0.5582, 0.6775, 0.6542], ["O", 0.7942, 0.3081, 0.653], ["O", 0.8755, 0.9793, 0.81], ["O", 0.031, 0.0226, 0.7131], ["O", 0.2529, 0.0496, 0.718], ["O", 0.6432, 0.9848, 0.6649], ["O", 0.96, 0.6918, 0.6026], ["O", 0.0448, 0.3493, 0.8422], ["B", 0.3107, 0.9157, 0.6252], ["O", 0.21, 0.5205, 0.6526], ["In", 0.1811, 0.4057, 0.7187], ["B", 0.7947, 0.5304, 0.8337], ["O", 0.0059, 0.2115, 0.88], ["O", 0.9023, 0.0807, 0.7656], ["B", 0.7805, 0.8159, 0.9487], ["O", 0.1715, 0.3959, 0.612], ["O", 0.8264, 0.8566, 0.9237], ["O", 0.3661, 0.3345, 0.6527], ["O", 0.1697, 0.7166, 0.8201], ["O", 0.3241, 0.5296, 0.9314], ["O", 0.9998, 0.0026, 0.6126], ["B", 0.1699, 0.0853, 0.9471], ["B", 0.6502, 0.3124, 0.9316], ["O", 0.998, 0.288, 0.7427], ["O", 0.3347, 0.3992, 0.8635], ["O", 0.3744, 0.7701, 0.6815], ["O", 0.2024, 0.9053, 0.6113], ["B", 0.2289, 0.1992, 0.7849], ["O", 0.0187, 0.4997, 0.7715], ["O", 0.4291, 0.7591, 0.9164], ["B", 0.5111, 0.2184, 0.89], ["B", 0.982, 0.3094, 0.8679], ["B", 0.029, 0.9556, 0.6338], ["O", 0.1495, 0.2618, 0.773], ["O", 0.0947, 0.7966, 0.9638], ["O", 0.4569, 0.4852, 0.9632]]}, "structure_after_r2scan": {"lattice_angstrom": [[9.567, 5.524, 0.0], [-9.567, 5.524, 0.0], [0.0, 0.0, 48.729]], "sites_fractional": [["Ga", 0.0009, 0.5023, 0.5755], ["Ga", 0.1608, 0.8357, 0.5762], ["Ga", 0.0026, 0.0038, 0.5745], ["Ga", 0.1702, 0.3409, 0.5755], ["Ga", 0.3362, 0.6655, 0.5756], ["Ga", 0.3351, 0.1709, 0.5762], ["Ga", 0.5003, 0.4934, 0.5762], ["Ga", 0.6668, 0.8305, 0.5766], ["Ga", 0.4912, 0.9944, 0.5755], ["Ga", 0.664, 0.3277, 0.5751], ["Ga", 0.8425, 0.6683, 0.5736], ["Ga", 0.8319, 0.1711, 0.5762], ["N", 0.1695, 0.6701, 0.5636], ["N", 0.3315, 0.0031, 0.5621], ["N", 0.1669, 0.1724, 0.563], ["N", 0.3381, 0.502, 0.562], ["N", 0.5016, 0.8321, 0.5631], ["N", 0.5031, 0.332, 0.5615], ["N", 0.6701, 0.665, 0.5641], ["N", 0.8321, 0.0021, 0.5644], ["N", 0.6616, 0.1588, 0.5628], ["N", 0.8312, 0.4942, 0.5618], ["N", 0.0019, 0.8415, 0.5606], ["N", 0.9998, 0.3349, 0.5627], ["Ga", 0.1673, 0.6676, 0.523], ["Ga", 0.3333, 0.001, 0.5226], ["Ga", 0.1673, 0.1678, 0.5228], ["Ga", 0.3341, 0.5002, 0.5224], ["Ga", 0.5001, 0.8333, 0.5228], ["Ga", 0.5004, 0.333, 0.5223], ["Ga", 0.6667, 0.6659, 0.5231], ["Ga", 0.833, 0.0004, 0.5231], ["Ga", 0.6656, 0.1654, 0.5227], ["Ga", 0.8327, 0.4985, 0.5222], ["Ga", 0.0012, 0.8349, 0.5216], ["Ga", 0.0001, 0.3336, 0.5226], ["N", 0.0, 0.5, 0.5094], ["N", 0.1667, 0.8333, 0.5094], ["N", 0.0, 0.0, 0.5094], ["N", 0.1667, 0.3333, 0.5094], ["N", 0.3333, 0.6667, 0.5094], ["N", 0.3333, 0.1667, 0.5094], ["N", 0.5, 0.5, 0.5094], ["N", 0.6667, 0.8333, 0.5094], ["N", 0.5, 0.0, 0.5094], ["N", 0.6667, 0.3333, 0.5094], ["N", 0.8333, 0.6667, 0.5094], ["N", 0.8333, 0.1667, 0.5094], ["Ga", 0.0, 0.5, 0.4692], ["Ga", 0.1667, 0.8333, 0.4692], ["Ga", 0.0, 0.0, 0.4692], ["Ga", 0.1667, 0.3333, 0.4692], ["Ga", 0.3333, 0.6667, 0.4692], ["Ga", 0.3333, 0.1667, 0.4692], ["Ga", 0.5, 0.5, 0.4692], ["Ga", 0.6667, 0.8333, 0.4692], ["Ga", 0.5, 0.0, 0.4692], ["Ga", 0.6667, 0.3333, 0.4692], ["Ga", 0.8333, 0.6667, 0.4692], ["Ga", 0.8333, 0.1667, 0.4692], ["N", 0.1667, 0.6667, 0.4561], ["N", 0.3333, 1.0, 0.4561], ["N", 0.1667, 0.1667, 0.4561], ["N", 0.3333, 0.5, 0.4561], ["N", 0.5, 0.8333, 0.4561], ["N", 0.5, 0.3333, 0.4561], ["N", 0.6667, 0.6667, 0.4561], ["N", 0.8333, 1.0, 0.4561], ["N", 0.6667, 0.1667, 0.4561], ["N", 0.8333, 0.5, 0.4561], ["N", 0.0, 0.8333, 0.4561], ["N", 1.0, 0.3333, 0.4561], ["Ga", 0.1667, 0.6667, 0.4159], ["Ga", 0.3333, 1.0, 0.4159], ["Ga", 0.1667, 0.1667, 0.4159], ["Ga", 0.3333, 0.5, 0.4159], ["Ga", 0.5, 0.8333, 0.4159], ["Ga", 0.5, 0.3333, 0.4159], ["Ga", 0.6667, 0.6667, 0.4159], ["Ga", 0.8333, 1.0, 0.4159], ["Ga", 0.6667, 0.1667, 0.4159], ["Ga", 0.8333, 0.5, 0.4159], ["Ga", 0.0, 0.8333, 0.4159], ["Ga", 1.0, 0.3333, 0.4159], ["N", 0.0, 0.5, 0.4028], ["N", 0.1667, 0.8333, 0.4028], ["N", 0.0, 0.0, 0.4028], ["N", 0.1667, 0.3333, 0.4028], ["N", 0.3333, 0.6667, 0.4028], ["N", 0.3333, 0.1667, 0.4028], ["N", 0.5, 0.5, 0.4028], ["N", 0.6667, 0.8333, 0.4028], ["N", 0.5, 0.0, 0.4028], ["N", 0.6667, 0.3333, 0.4028], ["N", 0.8333, 0.6667, 0.4028], ["N", 0.8333, 0.1667, 0.4028], ["Ga", 0.0, 0.5, 0.3626], ["Ga", 0.1667, 0.8333, 0.3626], ["Ga", 0.0, 0.0, 0.3626], ["Ga", 0.1667, 0.3333, 0.3626], ["Ga", 0.3333, 0.6667, 0.3626], ["Ga", 0.3333, 0.1667, 0.3626], ["Ga", 0.5, 0.5, 0.3626], ["Ga", 0.6667, 0.8333, 0.3626], ["Ga", 0.5, 0.0, 0.3626], ["Ga", 0.6667, 0.3333, 0.3626], ["Ga", 0.8333, 0.6667, 0.3626], ["Ga", 0.8333, 0.1667, 0.3626], ["N", 0.1667, 0.6667, 0.3495], ["N", 0.3333, 1.0, 0.3495], ["N", 0.1667, 0.1667, 0.3495], ["N", 0.3333, 0.5, 0.3495], ["N", 0.5, 0.8333, 0.3495], ["N", 0.5, 0.3333, 0.3495], ["N", 0.6667, 0.6667, 0.3495], ["N", 0.8333, 1.0, 0.3495], ["N", 0.6667, 0.1667, 0.3495], ["N", 0.8333, 0.5, 0.3495], ["N", 0.0, 0.8333, 0.3495], ["N", 1.0, 0.3333, 0.3495], ["H", 0.3333, 1.0, 0.3285], ["H", 0.1667, 0.1667, 0.3285], ["H", 0.3333, 0.5, 0.3285], ["H", 0.5, 0.8333, 0.3285], ["H", 0.6667, 0.6667, 0.3285], ["H", 0.6667, 0.1667, 0.3285], ["H", 0.8333, 0.5, 0.3285], ["H", 0.0, 0.8333, 0.3285], ["H", 1.0, 0.3333, 0.3285], ["Ga", 0.9985, 0.4937, 0.9992], ["Ga", 0.1622, 0.8262, 0.9997], ["Ga", 0.0039, 0.003, 0.0028], ["Ga", 0.1689, 0.3365, 0.0009], ["Ga", 0.332, 0.6655, 0.9987], ["Ga", 0.3288, 0.1659, 0.9977], ["Ga", 0.4928, 0.495, 0.9997], ["Ga", 0.6672, 0.8301, 0.9994], ["Ga", 0.5006, 0.9991, 0.0051], ["Ga", 0.6654, 0.334, 0.9963], ["Ga", 0.8315, 0.6693, 0.0014], ["Ga", 0.8397, 0.169, 0.0006], ["N", 0.1645, 0.6633, 0.0126], ["N", 0.3309, 0.9971, 0.0117], ["N", 0.1682, 0.1685, 0.014], ["N", 0.3339, 0.5046, 0.0144], ["N", 0.5022, 0.833, 0.0129], ["N", 0.498, 0.3283, 0.0117], ["N", 0.6622, 0.6615, 0.0131], ["N", 0.8333, 0.998, 0.0131], ["N", 0.668, 0.1687, 0.012], ["N", 0.8312, 0.5002, 0.0115], ["N", 0.9996, 0.8332, 0.0149], ["N", 0.0029, 0.333, 0.015], ["Ga", 0.1662, 0.6655, 0.0526], ["Ga", 0.3313, 0.9999, 0.053], ["Ga", 0.1674, 0.1679, 0.0535], ["Ga", 0.3333, 0.5008, 0.0534], ["Ga", 0.5001, 0.8315, 0.0534], ["Ga", 0.4999, 0.3326, 0.0521], ["Ga", 0.6656, 0.6654, 0.0531], ["Ga", 0.8333, 0.9998, 0.0532], ["Ga", 0.6684, 0.1691, 0.053], ["Ga", 0.8331, 0.4998, 0.0523], ["Ga", 0.9999, 0.833, 0.0541], ["Ga", 0.0014, 0.3339, 0.0538], ["N", 0.0, 0.5, 0.0664], ["N", 0.1667, 0.8333, 0.0664], ["N", 0.0, 0.0, 0.0664], ["N", 0.1667, 0.3333, 0.0664], ["N", 0.3333, 0.6667, 0.0664], ["N", 0.3333, 0.1667, 0.0664], ["N", 0.5, 0.5, 0.0664], ["N", 0.6667, 0.8333, 0.0664], ["N", 0.5, 0.0, 0.0664], ["N", 0.6667, 0.3333, 0.0664], ["N", 0.8333, 0.6667, 0.0664], ["N", 0.8333, 0.1667, 0.0664], ["Ga", 0.0, 0.5, 0.1066], ["Ga", 0.1667, 0.8333, 0.1066], ["Ga", 0.0, 0.0, 0.1066], ["Ga", 0.1667, 0.3333, 0.1066], ["Ga", 0.3333, 0.6667, 0.1066], ["Ga", 0.3333, 0.1667, 0.1066], ["Ga", 0.5, 0.5, 0.1066], ["Ga", 0.6667, 0.8333, 0.1066], ["Ga", 0.5, 0.0, 0.1066], ["Ga", 0.6667, 0.3333, 0.1066], ["Ga", 0.8333, 0.6667, 0.1066], ["Ga", 0.8333, 0.1667, 0.1066], ["N", 0.1667, 0.6667, 0.1197], ["N", 0.3333, 1.0, 0.1197], ["N", 0.1667, 0.1667, 0.1197], ["N", 0.3333, 0.5, 0.1197], ["N", 0.5, 0.8333, 0.1197], ["N", 0.5, 0.3333, 0.1197], ["N", 0.6667, 0.6667, 0.1197], ["N", 0.8333, 1.0, 0.1197], ["N", 0.6667, 0.1667, 0.1197], ["N", 0.8333, 0.5, 0.1197], ["N", 0.0, 0.8333, 0.1197], ["N", 1.0, 0.3333, 0.1197], ["Ga", 0.1667, 0.6667, 0.1599], ["Ga", 0.3333, 1.0, 0.1599], ["Ga", 0.1667, 0.1667, 0.1599], ["Ga", 0.3333, 0.5, 0.1599], ["Ga", 0.5, 0.8333, 0.1599], ["Ga", 0.5, 0.3333, 0.1599], ["Ga", 0.6667, 0.6667, 0.1599], ["Ga", 0.8333, 1.0, 0.1599], ["Ga", 0.6667, 0.1667, 0.1599], ["Ga", 0.8333, 0.5, 0.1599], ["Ga", 0.0, 0.8333, 0.1599], ["Ga", 1.0, 0.3333, 0.1599], ["N", 0.0, 0.5, 0.173], ["N", 0.1667, 0.8333, 0.173], ["N", 0.0, 0.0, 0.173], ["N", 0.1667, 0.3333, 0.173], ["N", 0.3333, 0.6667, 0.173], ["N", 0.3333, 0.1667, 0.173], ["N", 0.5, 0.5, 0.173], ["N", 0.6667, 0.8333, 0.173], ["N", 0.5, 0.0, 0.173], ["N", 0.6667, 0.3333, 0.173], ["N", 0.8333, 0.6667, 0.173], ["N", 0.8333, 0.1667, 0.173], ["Ga", 0.0, 0.5, 0.2132], ["Ga", 0.1667, 0.8333, 0.2132], ["Ga", 0.0, 0.0, 0.2132], ["Ga", 0.1667, 0.3333, 0.2132], ["Ga", 0.3333, 0.6667, 0.2132], ["Ga", 0.3333, 0.1667, 0.2132], ["Ga", 0.5, 0.5, 0.2132], ["Ga", 0.6667, 0.8333, 0.2132], ["Ga", 0.5, 0.0, 0.2132], ["Ga", 0.6667, 0.3333, 0.2132], ["Ga", 0.8333, 0.6667, 0.2132], ["Ga", 0.8333, 0.1667, 0.2132], ["N", 0.1667, 0.6667, 0.2263], ["N", 0.3333, 1.0, 0.2263], ["N", 0.1667, 0.1667, 0.2263], ["N", 0.3333, 0.5, 0.2263], ["N", 0.5, 0.8333, 0.2263], ["N", 0.5, 0.3333, 0.2263], ["N", 0.6667, 0.6667, 0.2263], ["N", 0.8333, 1.0, 0.2263], ["N", 0.6667, 0.1667, 0.2263], ["N", 0.8333, 0.5, 0.2263], ["N", 0.0, 0.8333, 0.2263], ["N", 1.0, 0.3333, 0.2263], ["H", 0.3333, 1.0, 0.2473], ["H", 0.1667, 0.1667, 0.2473], ["H", 0.3333, 0.5, 0.2473], ["H", 0.5, 0.8333, 0.2473], ["H", 0.6667, 0.6667, 0.2473], ["H", 0.6667, 0.1667, 0.2473], ["H", 0.8333, 0.5, 0.2473], ["H", 0.0, 0.8333, 0.2473], ["H", 1.0, 0.3333, 0.2473], ["O", 0.9357, 0.3134, 0.9238], ["O", 0.7814, 0.8452, 0.7713], ["In", 0.4867, 0.4848, 0.6793], ["O", 0.6496, 0.8388, 0.7067], ["O", 0.149, 0.7397, 0.6894], ["O", 0.4818, 0.4606, 0.613], ["B", 0.6964, 0.9563, 0.6899], ["B", 0.8592, 0.6264, 0.7321], ["B", 0.8608, 0.9664, 0.7852], ["O", 0.9801, 0.447, 0.9636], ["O", 0.4294, 0.2736, 0.8746], ["O", 0.868, 0.6367, 0.7605], ["O", 0.9978, 0.5063, 0.615], ["B", 0.4722, 0.914, 0.7754], ["In", 0.8928, 0.8639, 0.8416], ["O", 0.3441, 0.7087, 0.9628], ["O", 0.827, 0.0642, 0.6999], ["B", 0.2678, 0.8236, 0.8061], ["O", 0.5317, 0.2732, 0.9178], ["B", 0.1198, 0.6045, 0.7551], ["O", 0.5054, 0.8914, 0.7501], ["O", 0.5344, 0.5117, 0.8912], ["B", 0.2699, 0.7867, 0.6762], ["O", 0.899, 0.5939, 0.6474], ["O", 0.6673, 0.0296, 0.8688], ["B", 0.2469, 0.5205, 0.6266], ["O", 0.8506, 0.6656, 0.8383], ["O", 0.6593, 0.4174, 0.8392], ["In", 0.4559, 0.6428, 0.889], ["O", 0.1566, 0.0601, 0.7794], ["In", 0.8495, 0.3547, 0.747], ["O", 0.2407, 0.2488, 0.7211], ["O", 0.6405, 0.8065, 0.6147], ["O", 0.8575, 0.749, 0.9636], ["In", 0.0748, 0.5135, 0.8172], ["O", 0.0275, 0.825, 0.7882], ["B", 0.7834, 0.6107, 0.6493], ["O", 0.2093, 0.5897, 0.7381], ["B", 0.7564, 0.2719, 0.6257], ["O", 0.6832, 0.8248, 0.9625], ["In", 0.0067, 0.3513, 0.6449], ["O", 0.3837, 0.2725, 0.7742], ["B", 0.0037, 0.8404, 0.9615], ["O", 0.6982, 0.5409, 0.6703], ["B", 0.9543, 0.599, 0.6219], ["O", 0.7734, 0.3909, 0.9141], ["In", 0.4875, 0.8185, 0.6446], ["O", 0.3398, 0.2056, 0.6126], ["O", 0.6314, 0.283, 0.8006], ["In", 0.4804, 0.3505, 0.814], ["B", 0.1563, 0.9492, 0.7907], ["O", 0.7965, 0.2576, 0.7075], ["O", 0.4459, 0.9477, 0.6132], ["O", 0.2907, 0.1409, 0.9612], ["O", 0.6726, 0.3082, 0.6126], ["O", 0.5414, 0.3459, 0.7035], ["B", 0.8756, 0.3634, 0.9067], ["O", 0.6636, 0.3293, 0.9592], ["In", 0.957, 0.0253, 0.8996], ["B", 0.0016, 0.7277, 0.7693], ["B", 0.6411, 0.1329, 0.8627], ["O", 0.5043, 0.5492, 0.8095], ["B", 0.6585, 0.9025, 0.8654], ["O", 0.2651, 0.2376, 0.8152], ["O", 0.7805, 0.8997, 0.8715], ["O", 0.2701, 0.5329, 0.8058], ["B", 0.931, 0.3187, 0.9521], ["O", 0.7577, 0.6887, 0.6308], ["In", 0.0749, 0.8655, 0.6976], ["B", 0.0285, 0.2129, 0.763], ["B", 0.3269, 0.4491, 0.9535], ["O", 0.631, 0.2319, 0.7542], ["B", 0.6485, 0.7148, 0.6332], ["B", 0.1743, 0.1084, 0.7187], ["In", 0.1557, 0.224, 0.8513], ["O", 0.2677, 0.9504, 0.8024], ["O", 0.8336, 0.2137, 0.6141], ["O", 0.201, 0.3535, 0.9643], ["B", 0.4321, 0.4004, 0.8784], ["O", 0.3129, 0.8709, 0.6523], ["O", 0.8554, 0.4559, 0.8226], ["B", 0.3987, 0.332, 0.626], ["O", 0.8725, 0.1905, 0.9644], ["B", 0.7123, 0.3247, 0.8267], ["B", 0.8798, 0.2071, 0.6983], ["B", 0.3881, 0.5468, 0.8088], ["In", 0.4297, 0.7316, 0.723], ["O", 0.708, 0.2145, 0.8402], ["B", 0.3573, 0.6681, 0.9371], ["O", 0.8759, 0.7383, 0.7169], ["O", 0.845, 0.5072, 0.7208], ["O", 0.0642, 0.0143, 0.8628], ["O", 0.3947, 0.5352, 0.7111], ["In", 0.7257, 0.3785, 0.6862], ["O", 0.5409, 0.7855, 0.8577], ["O", 0.5464, 0.046, 0.7878], ["O", 0.1404, 0.1087, 0.9223], ["O", 0.1127, 0.7267, 0.7554], ["O", 0.0405, 0.9832, 0.964], ["O", 0.0109, 0.293, 0.6869], ["In", 0.8294, 0.9052, 0.7317], ["O", 0.558, 0.157, 0.8795], ["O", 0.0441, 0.9192, 0.6581], ["B", 0.6011, 0.1802, 0.7808], ["O", 0.918, 0.381, 0.8792], ["O", 0.3384, 0.6465, 0.6142], ["In", 0.4324, 0.2356, 0.7359], ["O", 0.3673, 0.8117, 0.791], ["O", 0.5576, 0.6742, 0.6546], ["O", 0.7939, 0.3055, 0.653], ["O", 0.8909, 0.9898, 0.8117], ["O", 0.0342, 0.0181, 0.7145], ["O", 0.2574, 0.0466, 0.7188], ["O", 0.6453, 0.9767, 0.667], ["O", 0.9585, 0.6885, 0.6029], ["O", 0.0465, 0.3527, 0.8422], ["B", 0.316, 0.9102, 0.625], ["O", 0.2074, 0.5156, 0.653], ["In", 0.1823, 0.4012, 0.7177], ["B", 0.7969, 0.5335, 0.8341], ["O", 0.0053, 0.2171, 0.8802], ["O", 0.9113, 0.0843, 0.7667], ["B", 0.7821, 0.8146, 0.9486], ["O", 0.1705, 0.3917, 0.6124], ["O", 0.8331, 0.8567, 0.9239], ["O", 0.3701, 0.329, 0.6532], ["O", 0.1683, 0.722, 0.8212], ["O", 0.3251, 0.5293, 0.9314], ["O", 0.0053, 0.0014, 0.613], ["B", 0.1693, 0.0905, 0.9476], ["B", 0.6573, 0.3311, 0.9316], ["O", 0.0028, 0.2876, 0.7427], ["O", 0.3265, 0.4121, 0.8654], ["O", 0.3741, 0.7637, 0.6844], ["O", 0.2033, 0.8965, 0.6124], ["B", 0.2354, 0.2064, 0.7857], ["O", 0.022, 0.4974, 0.7722], ["O", 0.4054, 0.7535, 0.915], ["B", 0.5104, 0.2375, 0.8908], ["B", 0.9846, 0.3164, 0.8681], ["B", 0.0369, 0.9559, 0.6341], ["O", 0.1564, 0.2696, 0.7741], ["O", 0.0962, 0.7983, 0.9639], ["O", 0.4557, 0.4837, 0.9634]]}, "definitions": "The barrier for holes is the channel's valence edge less the insulator's, and that for electrons is the insulator's conduction edge less the channel's. By our own rule, the glass's valence edge passes over one filled level for every 20 anions, which in oxides usually puts it 0.2 to 0.7 eV under the highest, and with nitrogen can put it further. Its conduction edge passes over up to as many empty levels that are spread over fewer than ten atoms.", "run_times": ["r²SCAN and HSE06 on the channel's crystal (4 atoms): 11 s on 16 vCPUs (Intel Xeon).", "melt, quench and vibrations of the glass with PET-MAD, 6 runs (125 atoms): 3,829 to 4,090 s each on 4 vCPUs (AMD EPYC).", "r²SCAN relaxation of the glass in the DFT code, 6 runs (125 atoms): 178 to 746 s each on 16 vCPUs (AMD EPYC).", "levels of the glass in the DFT code, once with HSE06 and twice with dielectric-dependent PBE0, 6 runs (125 atoms): 218 to 425 s each on 16 vCPUs (AMD EPYC, Intel Xeon).", "melt and quench of the insulator on the channel with PET-MAD, 10 runs (312 atoms): 775 to 1,679 s each on 16 vCPUs (AMD EPYC, Intel Xeon).", "r²SCAN relaxation of the stack in the DFT code, 10 runs (402 atoms): 440 to 1,027 s each on 16 vCPUs (AMD EPYC, Intel Xeon)."]}